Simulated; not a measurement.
{"formula": "FePd6Pt3", "space_group": "P2_1/m", "property": "orbital make-up of the electronic states", "method": {"name": "r²SCAN, with Löwdin's projections of the states", "program": "our DFT code", "known_error": "In our tests on 61 crystals, our DFT code and VASP agreed within 0.05 eV on a centre and 1 point on a share nine times in ten, but another choice of orbitals often changes a share by 10 to 60% of itself, and typically moves a centre by 0.1 eV, or by 0.3 for an early metal's d and 0.7 for a metal's p."}, "notes": ["Our DFT code projects the states on free atoms' orbitals, made orthogonal by Löwdin's method, and our own script averages over energy, so counts and shares are approximate.", "A shell's centre is the mean energy of the middle 80% of its filled states, over all its element's atoms, and its marks are the means around their 10% and 90% points. Its count includes its share of the bonds, so a formally empty shell has one too.", "Energies are from the Fermi level, and states are counted down to −12 eV. A shell may have gaps between its marks, so its centre is a mean and needn't be a level. Weight in a distant band can pull a mark far out, and the centre too.", "Densities of states are of both spins, and are converged to about 5%, except beside narrow peaks and in dips. Those at the Fermi level are averaged over about 0.1 eV, so beside a steep edge they take in its tail.", "The rest of the states lies in shells that aren't named, such as most elements' outer s, or in no orbital, as between the atoms. Most metals' empty p shells aren't projected on, so their neighbours' counts and shares take in part of that weight.", "These states are calculated without spin–orbit coupling, which would split Pt 5d.", "The remaining notes are on the crystal's structure and ground state.", "r²SCAN puts the magnetic metals Cr, Fe and Co too low in energy beside many of their compounds, so one that has been made can seem unstable, most of all where that element is among its competing phases.", "r²SCAN can give a metal moments that are too large, or that the real one lacks, and can choose the wrong order."], "structure": {"cell": {"a": 8.68, "b": 3.912, "c": 8.726, "beta": 90.57}, "sites": [["Fe", "2e", 0.0556, 0.25, 0.3893], ["Pd", "2e", 0.1353, 0.25, 0.6846], ["Pd", "2e", 0.3435, 0.25, 0.3021], ["Pd", "2e", 0.5523, 0.25, 0.9007], ["Pd", "2e", 0.768, 0.25, 0.5032], ["Pd", "2e", 0.8501, 0.25, 0.8003], ["Pd", "2e", 0.9522, 0.25, 0.1051], ["Pt", "2e", 0.2497, 0.25, 0.9926], ["Pt", "2e", 0.4497, 0.25, 0.5995], ["Pt", "2e", 0.6521, 0.25, 0.2052]], "relaxed_in": "r²SCAN", "starting_structure": "a calculated one from the Alexandria database"}, "values": {"filled_shells": {"Fe 3d": {"electrons_per_atom": 6.3, "centre_eV": -4.02, "lower_mark_eV": -5.6, "upper_mark_eV": -1.3}, "Pd 4d": {"electrons_per_atom": 9.3, "centre_eV": -2.9, "lower_mark_eV": -5.2, "upper_mark_eV": -0.8}, "Pt 5d": {"electrons_per_atom": 9.0, "centre_eV": -2.97, "lower_mark_eV": -5.4, "upper_mark_eV": -0.5}}, "states_at_the_fermi_level_per_eV_per_atom": 1.01, "mean_states_per_eV_per_atom_in_ranges_from_the_fermi_level": {"−1.5 to 0 eV": 1.41, "−0.3 to 0 eV": 1.21, "0 to 0.3 eV": 0.8, "0 to 1.5 eV": 0.65}, "shares_at_the_fermi_level_percent": {"Pd 4d": 50, "Pt 5d": 37, "Fe 3d": 5, "the rest": 8}, "states_at_the_fermi_level_per_eV_per_atom_of_its_element": {"Fe 3d": 0.48, "Pd 4d": 0.84, "Pt 5d": 1.26}}, "ground_state": {"method": "r²SCAN", "program": "our DFT code", "energy_above_hull_meV_per_atom": 39, "magnetic_order": "ferromagnetic"}, "notes_on_the_results": {"notes": ["Within 1.5 eV of the Fermi level the density of states, per eV and atom and averaged over about 0.1 eV, is highest (1.67) at the lower end of that range. Within 1.5 eV of the Fermi level it is lowest (0.36) at the upper end of that range."]}, "run_times": {"this_property": ["Our DFT code, r²SCAN single point with density of states (20 atoms, 144 k-points, 1,088-point k-mesh for the density of states, spin-polarised): 12 min on 16 vCPUs (Intel Xeon)."]}}